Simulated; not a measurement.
{"formula": "Nb0.25Ta0.75Al3", "space_group": "I4/mmm", "property": "random alloy", "of": {"alloy": "Nb1-xTaxAl3", "x": 0.75}, "method": {"name": "r²SCAN on a special quasirandom cell of 64 atoms, at 0 K and without the entropy of mixing", "program": "The DFT code, and icet 4.0 for the arrangement", "known_error": "We have no test on such alloys, and in our tests on eight alloys of two metals, the mixing energy missed the measured or fitted one by 17 meV per atom on average, and by 48 in Cu–Au."}, "notes": ["Neither end member was found to have moments, and the cell was calculated without spin.", "The cell holds only 4 Nb atoms, so it is a rough stand-in for a random alloy.", "The distances are means over each shared site's 12 nearest atoms.", "The formation energy is relative to bcc Ta, bcc Nb and fcc Al.", "Our list of phases has no other structure of this formula, so none was compared."], "structure": {"cell": {"a": 3.835, "c": 8.523}, "sites": [[{"Nb": 0.25, "Ta": 0.75}, "2a", 0, 0, 0], ["Al", "2b", 0, 0, 0.5], ["Al", "4d", 0, 0.5, 0.25]], "relaxed_in": "r²SCAN", "starting_structure": "one between the relaxed NbAl3 and TaAl3, both begun in the structure of NbAl3, which is a calculated one from the Materials Project"}, "values": {"mixing_energy_meV_per_atom": -0.6, "interaction_parameter_eV_per_shared_site": -0.014, "formation_energy_eV_per_atom": -0.397, "density_g_per_cm3": 6.36, "volume_Å3_per_atom": 15.67, "volume_above_vegards_law_percent": 0.0, "mean_nearest_neighbour_distances_Å": {"Nb–Al": 2.82, "Ta–Al": 2.81}}, "ground_state": {"method": "r²SCAN", "program": "dft", "energy_above_hull_meV_per_atom": 0}, "notes_on_the_results": {"notes": ["The mixing energy takes the end members on the cell's own k-points, and would be −0.6 meV per atom with them on their usual meshes. In our tests on small cells of metals, the k-points left errors of up to 4 meV per atom in the mixing energy.", "The structure is the supercell's average, in NbAl3's symmetry, and the atoms lie up to 0.01 Å from its sites. A learned potential took the relaxation's first steps, and DFT finished it."]}, "run_times": {"this_property": ["r²SCAN single point, 8 runs (4 atoms): from 1 s (512 k-points, light settings) to 6 s (3,456 k-points) on 4 vCPUs, summing to 26 s.", "r²SCAN single point (64 atoms, 6×6×6 k-mesh): 6.5 min on 16 vCPUs (AMD EPYC).", "r²SCAN relaxation, 2 runs (4 atoms, 600 k-points, 4 steps): 4 to 6 s each on 4 vCPUs (AMD EPYC).", "r²SCAN relaxation, 3 runs: from 6 s (4 atoms, 3,456 k-points, 4 steps) to 4.2 min (64 atoms, 48 k-points, 5 steps) on 16 vCPUs (AMD EPYC), summing to 4.6 min.", "r²SCAN single point with band energies, 6 runs (4 atoms, 800 k-points): from 2 s (bands at 20 k-points) to 4 s (bands at 278 k-points) on 4 vCPUs (AMD EPYC), summing to 16 s.", "r²SCAN single point with band energies, 2 runs (4 atoms, 800 k-points, bands at 969 k-points): 3 to 6 s each on 16 vCPUs (AMD EPYC).", "The learned potential PET-MAD, first guess at the structure, which DFT may not use (4 atoms): 9 s on 4 vCPUs (Intel Xeon).", "The learned potential PET-MAD, relaxations of the shaken end members, with the choice of their supercell, 2 runs: 24 s (64 atoms) and 31 s (120 atoms) on 4 vCPUs (Intel Xeon).", "HSE06 single point with band energies, 2 runs (4 atoms, 245 k-points, bands at 7 k-points): 21 to 24 s each on 16 vCPUs (AMD EPYC).", "icet and the learned potential PET-MAD, search for a special quasirandom structure, and its relaxation to start DFT from (64 atoms): 21 s on 4 vCPUs (Intel Xeon).", "Together these used 3.3 vCPU-hours.", "Its runs, timed or not, include those on its pure end members."]}}